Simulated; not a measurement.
{"formula": "Na3Li3In2F12", "space_group": "Ia-3d", "property": "lattice thermal conductivity", "of": {"temperature_K": 600}, "method": {"name": "the phonons' Boltzmann equation with three-phonon, four-phonon and isotope scattering, and wave-like tunnelling between branches, on forces from r²SCAN", "program": "The DFT code, phono3py 4.13 and FourPhonon 1.3, with our own scripts for the force constants", "known_error": "In our tests near 300 K, some in PBEsol, crystals that were too anharmonic for this method or had imaginary modes came out at 0.3 to 4 times the measured value."}, "notes": ["Wavevectors q are in the reciprocal axes of the conventional cell.", "The remaining notes are on the crystal's structure and ground state.", "The gap of a halide in r²SCAN is typically 25 to 35% too narrow, by our tests."], "caution": "Some of these results are doubtful; see the notes after them.", "structure": {"cell": {"a": 12.599}, "sites": [["Na", "24c", 0.125, 0, 0.25], ["Li", "24d", 0.375, 0, 0.25], ["In", "16a", 0, 0, 0], ["F", "96h", 0.0305, 0.055, 0.6524]], "relaxed_in": "r²SCAN", "starting_structure": "a measured one from the Crystallography Open Database"}, "values": {"conductivity_W_per_m_K": null}, "ground_state": {"method": "r²SCAN", "program": "dft", "energy_above_hull_meV_per_atom": 0, "magnetic_order": "none"}, "notes_on_the_results": {"notes": ["The conductivity isn't settled, since in displacements as large as thermal motion's at 600 K the cubic forces are 35.0% of the harmonic ones, and we trust force constants of the lattice at rest only up to 30%. The fitted force constants give no imaginary phonon.", "Its phonons' widths are on average 20.7% of their frequencies, counting none as over 100%, where we trust this perturbation theory only up to 8%. Without four-phonon scattering, whose calculated rates are unsure once they are so high, the mean width would be 9.3%. The solution itself came to 0.95 W/(m K), as a mean over directions. That and the figures below may be far off, and count as no values. In our tests, crystals that were too anharmonic mostly came out at 0.4 to 0.9 times their measured conductivities, but CuI at 4 times. The force constants were fitted to the forces in 18 randomly displaced supercells, with Born charges found by perturbation theory with r²SCAN.", "The heat capacity is 3.16 MJ/(m³ K). In displacements as large as classical thermal motion's, the cubic forces are 35% of the harmonic ones. The strongest bonds set that figure, which says little of a loosely held atom. Over all the modes, most of which carry little heat, the phonons' widths are on average 20.7% of their frequencies, and would be 9.3% without four-phonon scattering. Four-phonon collisions make 27% of the scattering of those that carry the heat.", "Half of the heat is carried by phonons below 36 cm⁻¹, and nine tenths below 422, in a spectrum that reaches 600 and whose widest gap runs from 300 to 357. Half is carried by free paths of over 2.5 nm, in modes that hold 0.52% of the heat capacity. Half is carried by phonons that are faster than 2.1 km/s, and half by those that live longer than 1.2 ps. These medians follow whichever modes still carry the heat, so more scattering can raise them.", "By frequency, in steps of 50 cm⁻¹ from zero, the shares of the heat are 57, 16, 3, 2, 3, 2, 0, 4, 7 and 4%, with 3% above 500. By branch, counted from the lowest at each wavevector, the first 6 carry 25, 21, 10, 1, 2 and 1%, and the other 234 together 40%.", "These are the 8 modes with the largest shares of the heat on this mesh of 125 wavevectors, each with its number of equivalent wavevectors, its frequency, speed and lifetime, and their joint share: branch 1 at q = (1/5, 1/5, 0), ×12, 17 cm⁻¹, 2.2 km/s, 7.1 ps, 11.7%; branch 2 at q = (1/5, 1/5, 0), ×12, 19 cm⁻¹, 2.4 km/s, 4.9 ps, 9.8%; branch 3 at q = (1/5, 1/5, 0), ×12, 32 cm⁻¹, 4.2 km/s, 1.3 ps, 7.5%; branch 1 at q = (2/5, 1/5, 1/5), ×24, 30 cm⁻¹, 2.2 km/s, 2.5 ps, 6.3%; branch 2 at q = (2/5, 1/5, 1/5), ×24, 30 cm⁻¹, 2.2 km/s, 1.6 ps, 3.8%; branch 1 at q = (3/5, 1/5, 0), ×24, 36 cm⁻¹, 1.9 km/s, 1.6 ps, 2.6%; branch 2 at q = (2/5, 0, 0), ×6, 24 cm⁻¹, 2.1 km/s, 3.7 ps, 2.4%; branch 1 at q = (2/5, 0, 0), ×6, 24 cm⁻¹, 2.1 km/s, 3.7 ps, 2.4%. The modes nearest Γ also stand for the longer waves that the mesh misses, so their shares, and those of the lowest frequencies, depend on the mesh. The four-phonon rates are sampled at random, so the lifetime and share of a mode that is scattered mostly that way can be far off.", "It would be 11% higher without four-phonon scattering, the same with one isotope of each element, and the same by relaxation times. Tunnelling between modes gives 78% of it, or 0.74 W/(m K), which is left out of the shares of the heat above. Our own correction for the longest sound waves, which phono3py's mesh samples poorly, gives 3% of the conductivity. In grains of 100 nm, whose walls scatter every phonon, it is 0.94 W/(m K), or 99% as much. That includes 0.74 W/(m K) of tunnelling, which was calculated again with the walls' scattering added to the modes' widths. Of the heat in those grains, tunnelling aside, half is carried below 44 cm⁻¹ and nine tenths below 425, and the lowest three branches carry 54%. Tunnelling isn't calculated again for the mean values without four-phonon scattering and with one isotope of each element, but is held at 0.74 W/(m K).", "By the fitted force constants, the lowest optical mode at Γ is 53 cm⁻¹, with 54% of its kinetic energy on In and 35% on F; and the lowest mode of the waves that double the cell, at N, is 39 cm⁻¹, moving the atoms mostly across the wavevector, with 47% of its kinetic energy on In and 40% on F. Under 40 cm⁻¹ the fit can be off by tens of cm⁻¹, and can hide a weak instability. A mode can be low because its atoms are heavy, so these shares needn't show which atom is held most loosely.", "At 600 K its phonons are strongly damped. Heat then also shifts their frequencies, which is left out, and can change the value by a third or more.", "A separate calculation of its harmonic spectrum, by frozen waves, found no imaginary mode at its own wavevectors."]}, "run_times": {"this_property": ["Drawing of randomly displaced supercells: 5 s on 4 vCPUs (AMD EPYC).", "r²SCAN single point, 22 runs: from 17 s (320 atoms, 1 k-point) to 1.9 min (400 atoms, 2 k-points) on 16 vCPUs, summing to 16 min.", "r²SCAN DFPT permittivity and Born charges with their ground state (80 atoms, 3×3×3 k-mesh, further k-points of its own for the field's response): 23 s on 16 vCPUs (AMD EPYC).", "phono3py and FourPhonon, phonon Boltzmann transport with three-phonon scattering and randomly sampled four-phonon processes, after a fit of force constants to given forces (80 atoms, 125 three-phonon q-points): 11 min on 32 vCPUs (AMD EPYC).", "Together these used 10 vCPU-hours."]}}